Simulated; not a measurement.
{"formula": "La2Au3Ga4Sn", "space_group": "P-4m2", "property": "vacancy", "of": {"defect": "La vacancy", "charge": 0}, "method": {"name": "r²SCAN supercell, relaxed in a fixed cell", "program": "dft", "known_error": "In 25 pure metals the vacancy's energy was 0.3 eV from the measured one on average and up to 1.1 eV off; no alloy or metallic compound was checked, and of magnetic compounds only two oxides, whose O vacancies were 0.3 and 0.9 eV too high."}, "notes": ["It is in a supercell of 50 atoms that repeats every 9.9 Å.", "Its cell was run without spin, so no moment was looked for.", "In the compound the chemical potential of La is at most its element's, and wherever it is lower, the vacancy costs less by as much.", "The values leave out spin–orbit coupling."], "structure": {"cell": {"a": 4.432, "c": 10.909}, "sites": [["La", "2g", 0, 0.5, 0.2603], ["Au", "1a", 0, 0, 0], ["Au", "2g", 0, 0.5, 0.6242], ["Ga", "1c", 0.5, 0.5, 0.5], ["Ga", "1d", 0, 0, 0.5], ["Ga", "2g", 0, 0.5, 0.8526], ["Sn", "1b", 0.5, 0.5, 0]], "relaxed_in": "r²SCAN", "starting_structure": "a calculated one from the Alexandria database"}, "values": {"formation_energy_with_its_atom_put_in_its_element_eV": 4.04, "the_same_with_no_atom_moved_eV": 4.2, "element_as": "double hcp La (space group P6_3/mmc)", "change_of_net_moment_muB": null}, "ground_state": {"method": "r²SCAN", "program": "dft", "energy_above_hull_meV_per_atom": 15, "magnetic_order": "none"}, "notes_on_the_results": {"notes": ["Relaxing moves the nearest atoms: 8 Ga by 0.10 Å inwards on average; 7 Au by 0.06 Å outwards on average; 2 Sn by 0.04 Å inwards on average.", "A learned potential (PET-OMat) gave DFT its first guess, and found no other low minimum by pushing the atoms around this vacancy."]}, "run_times": {"this_property": ["The learned potential PET-OMat, relaxations of a supercell with a vacancy (49 atoms, 1 defect position): 28 s on 16 vCPUs (Intel Xeon).", "r²SCAN relaxation in a fixed cell, 2 runs (18 k-points, 4 steps): 37 s (50 atoms) and 63 s (49 atoms) on 16 vCPUs (AMD EPYC).", "r²SCAN single point, 3 runs: from 38 s (10 atoms, 720 k-points) to 4.0 min (49 atoms, 144 k-points) on 16 vCPUs, summing to 5.8 min.", "r²SCAN single point (10 atoms, 90 k-points): 36 s on 4 vCPUs (Intel Xeon).", "Together these used 2.1 vCPU-hours.", "Its runs, timed or not, include those on the perfect crystal, but not any shared ones behind its element's energy."]}}